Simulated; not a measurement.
{"formula": "MgFeSi2O6", "space_group": "C2/c", "property": "surface energy and band edges", "of": {"face": "(0 0 1)", "termination": "O, with O at 0.13 Å, O at 0.27 Å and Si at 0.37 Å beneath it as cut"}, "method": {"name": "r²SCAN+U (U = 2.5 eV on Fe) on a slab, with HSE06 for the band edges that are marked so", "program": "dft", "known_error": "Magnets with a gap are untested, and on ten faces of other crystals ionisation energies were on average 0.8 eV too low in r²SCAN and 0.4 eV off in HSE06, and up to 1.7 and 1.1 too low. No slab in those tests had a U."}, "notes": ["The cut parts groups that share a corner in the crystal, and leaves the bridging O on only one of them. Such a face may bond again in a way that wasn't found, and lie much lower.", "The slab was started in the crystal's magnetic order, and no other was tried at the face.", "The band edges are the crystal's own, and leave out the face's states in the gap.", "The moments are sizes, for each element's outermost atoms, however deep those lie. Each is within a sphere whose radius is about 0.4 of its atom's shortest bond, so a change in that bond at the face changes the value by that alone.", "The cut breaks 4.5 Fe–O (2.15 Å), 4.5 Mg–O (2.02 Å) and 4.5 Si–O (1.67 Å) bonds per nm², for the two new faces together.", "The slab is bare and stoichiometric. A learned potential (PET-OMat) chose its cut and starting positions, from which r²SCAN+U relaxed it, with its middle held. A reconstruction may have been missed.", "The remaining notes are on the crystal's structure and ground state.", "In our tests on oxides, the gap in r²SCAN with a U missed measured ones by 0.5 eV on average, and was about as often too wide as too narrow.", "r²SCAN+U can choose the wrong magnetic order, or give one to a crystal that really has none."], "caution": "Some of these results are doubtful; see the notes after them.", "values": {"surface_energy_J_per_m2": 1.43, "ionisation_energy_eV": 5.16, "electron_affinity_eV": 2.21, "ionisation_energy_hse06_eV": 5.36, "electron_affinity_hse06_eV": 1.89, "gap_at_face_eV": 2.36, "empty_surface_states_below_conduction_bottom_eV": 0.59, "tensile_surface_stress_averaged_over_directions_N_per_m": 2.7, "outer_atoms_move_out_from_slab_middle_A": {"O": -0.4}, "moment_within_spheres_of_topmost_atoms_μB": {"Fe": 3.42}, "their_moment_within_spheres_in_the_crystal_μB": {"Fe": 3.46}}, "structure": {"cell": {"a": 10.073, "b": 8.881, "c": 5.358, "beta": 112.02}, "sites": [["Mg", "4e", 0, 0.2385, 0.25], ["Fe", "4e", 0, 0.5969, 0.25], ["Si", "8f", 0.2063, 0.0883, 0.6959], ["O", "8f", 0.1184, 0.2418, 0.6494], ["O", "8f", 0.121, 0.404, 0.1765], ["O", "8f", 0.1523, 0.0288, 0.3779]], "relaxed_in": "r²SCAN+U (U = 2.5 eV on Fe)", "starting_structure": "a calculated one from the Alexandria database", "slab": {"atoms": 200, "thickness_A": 24.8, "surface_cell": {"a": 8.88, "b": 10.07, "gamma": 90.0}}}, "ground_state": {"method": "r²SCAN+U", "program": "dft", "energy_above_hull_meV_per_atom": 32, "magnetic_order": "antiferromagnetic"}, "notes_on_the_results": {"notes": ["Those differ slightly, which adds to the error of any difference between the runs, and can by itself fail a check.", "In HSE06 the crystal and the slab may have their open shells in different states, so its band edges are less sure.", "In the slab's middle, the orbitals that have a U started from the crystal's own filling. Near its faces they went on from a thinner slab's, which had started from that too. The free atoms were slightly shaken. Some or all of the outer Fe ions ended in another filling than the crystal's. The outer ions' other fillings weren't searched, and one may lie lower.", "The remaining notes are on the crystal's structure and ground state.", "The crystal lies 32 meV per atom above another structure of this formula, one from the Materials Project in space group Pbca."]}, "run_times": {"this_property": ["The learned potential PET-OMat, first guess at the structure, which DFT may not use (40 atoms): 11 s on 4 vCPUs (AMD EPYC).", "The learned potential PET-OMat, screening and relaxations of candidate slabs, 5 runs: from 11 s (at most 96 atoms) to 18 min (at most 200 atoms, 9 faces) on 16 vCPUs, summing to 32 min.", "r²SCAN+U relaxation in a fixed cell, 7 runs (spin-polarised): from 73 s (40 atoms, 30 k-points, 5 steps) to 8.7 min (200 atoms, 4 k-points, cell with vacuum, 6 steps) on 16 vCPUs, summing to 26 min.", "r²SCAN+U single point, 10 runs (spin-polarised): from 12 s (40 atoms, 32 k-points) to 4.2 min (200 atoms, 6 k-points, cell with vacuum) on 16 vCPUs (AMD EPYC), summing to 13 min.", "r²SCAN+U single point with band energies, 3 runs (spin-polarised): from 10 s (40 atoms, 16 k-points, bands at 1 k-point) to 15 min (200 atoms, 6 k-points, bands at 17 k-points, cell with vacuum) on 16 vCPUs (AMD EPYC), summing to 21 min.", "HSE06 single point with band energies (40 atoms, 16 k-points, bands at 1 k-point, spin-polarised): 70 s on 16 vCPUs (AMD EPYC).", "HSE06 single point (80 atoms, 3 k-points, spin-polarised, cell with vacuum): 2.4 h on 16 vCPUs (AMD EPYC).", "HSE06 single point (120 atoms, 4 k-points, spin-polarised, cell with vacuum): 5.0 h on 32 vCPUs (Intel Xeon).", "r²SCAN+U relaxation in a fixed cell, with its SCF unconverged (80 atoms, 6 k-points, spin-polarised, cell with vacuum, 2 steps): 22 min on 16 vCPUs (AMD EPYC).", "r²SCAN+U relaxation in a fixed cell (80 atoms, 6 k-points, spin-polarised, cell with vacuum, 26 steps): 1.7 h on 32 vCPUs (AMD EPYC).", "HSE06 single point, with its SCF unconverged (120 atoms, 4 k-points, spin-polarised, cell with vacuum): 28 min on 32 vCPUs (Intel Xeon).", "Together these used 301 vCPU-hours.", "These runs were for 3 cuts of its faces together."]}}